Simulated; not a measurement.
{"formula": "BaCa2In6O12", "space_group": "P-6", "property": "large polarons", "method": {"name": "r²SCAN, by Fröhlich's model and Feynman's solution of it, from the band masses, the Born charges and the vibrations at Γ", "program": "dft", "known_error": "In our tests on six simple semiconductors and halides, the electrons' coupling lay within 20% of the value that follows from measurements in five (listed by Devreese, arXiv:cond-mat/0004497) and was half of it in CuCl (whose measured phonon we took from memory), and holes, edges of d or f bands and compounds of Pb, Bi or Po weren't tested."}, "notes": ["Spin–orbit coupling is left out. Where an edge is made of the levels of In, other than s levels, it can change that carrier's mass severalfold, and the other values change with the mass.", "Masses are in electron masses, at the polar phonons' energy from each band edge, and α is the Fröhlich coupling. The model leaves out short-range forces, which can trap a carrier whatever its α.", "Here k is in the reciprocal vectors of the cell that is given.", "The remaining notes are on the crystal's structure and ground state.", "The gap in r²SCAN is typically 20 to 30% too narrow, by our tests."], "structure": {"cell": {"a": 9.907, "c": 3.249}, "sites": [["Ba", "1a", 0, 0, 0], ["Ca", "1c", "1/3", "2/3", 0], ["Ca", "1f", "2/3", "1/3", 0.5], ["In", "3j", 0.005, 0.353, 0], ["In", "3k", 0.3525, 0.3483, 0.5], ["O", "3j", 0.1126, 0.8019, 0], ["O", "3j", 0.5316, 0.3975, 0], ["O", "3k", 0.1304, 0.5285, 0.5], ["O", "3k", 0.2859, 0.1017, 0.5]], "relaxed_in": "r²SCAN", "starting_structure": "a calculated one from the Alexandria database"}, "values": {"electron_frohlich_coupling": 1.44, "electron_polaron_binding_meV": 85, "electron_polaron_mass_m_e": 0.37, "hole_frohlich_coupling": null, "hole_polaron_binding_meV": null, "hole_polaron_mass_m_e": null, "mean_longitudinal_polar_phonon_meV": 58}, "ground_state": {"method": "r²SCAN", "program": "dft", "energy_above_hull_meV_per_atom": 0, "magnetic_order": "none"}, "notes_on_the_results": {"notes": ["ε∞ is 4.23 and ε₀ is 15.9, and 1/ε∞ − 1/ε₀, as a mean over directions, is 0.173. The longitudinal polar modes that screen most lie between 36 and 71 meV.", "Electrons, at Γ: the conductivity mass is 0.28, and α uses ⟨√m⟩² = 0.28. Summed over the polar modes, α is 1.44, and with a mean phonon of 58 meV the length √(ħ/2mω) is 15.5 Å. The polaron is bound by 84.8 meV, and its mass is 0.37.", "Holes, at a point near k = (0, 0, 0.08): the conductivity mass is 4.1, and α uses ⟨√m⟩² = 5.9. Summed over the polar modes, α is 6.63, and with a mean phonon of 58 meV the length √(ħ/2mω) is 3.4 Å. The polaron is bound by 438 meV, and its mass is 72. With the band's anisotropy, the coupling adds to the polaron's mass, to first order, as α = 8.18 would in a round band. By direction and band, the masses run from about 3.3 to 13 or more, so one mass stands for them only roughly. The polaron's binding and mass are unsure, since so strongly coupled a carrier may well trap itself and hop, which a large polaron's model doesn't describe. Many carriers would lie further from the edge than the band was followed, so the conductivity mass and the polaron's mass are rough. None of these numbers for the holes counts as a value, since in r²SCAN another valley, or a flat stretch of the band, lies within 0.05 eV of their edge, and the model leaves that out.", "Each band within 0.12 eV of an edge is calculated out to 0.4 Å⁻¹ from it, and interpolated smoothly between the calculated directions. The conductivity mass is from the carriers' mean squared speed in those bands, by Boltzmann's weights. Their kT is set to two fifths of the phonons' energy, so that a parabolic band's current would be carried at that energy.", "For the coupling and the range of masses, a band is taken as a parabola in each direction, which understates α and the polaron's mass where it flattens further out. Where it doesn't reach the phonons' energy, the parabola is fitted where it comes nearest to that, and is rough. In the coupling, a split-off band counts by its Boltzmann factor at 300 K, or is left out if it's over 0.04 eV away and flat in some direction. A polaron's mass is the conductivity mass times the factor that Feynman's whole solution gives for the ellipsoid that best fits its band."]}, "run_times": {"this_property": ["r²SCAN DFPT Γ-point phonons, permittivity and Born charges with their ground state (21 atoms, 81 k-points, further k-points of its own for the field's response): 3.1 min on 16 vCPUs (Intel Xeon).", "r²SCAN single point with band energies, 2 runs (21 atoms, 63 k-points): 15 s (bands at 49 k-points) and 16 s (bands at 64 k-points) on 16 vCPUs (Intel Xeon).", "r²SCAN single point with band energies, 4 runs (21 atoms, 63 k-points): from 18 s (bands at 1 k-point) to 25 s (bands at 7 k-points) on 4 vCPUs (Intel Xeon), summing to 87 s.", "Together these used 64 vCPU-minutes."]}}